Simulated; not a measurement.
{"formula": "RaPaO3", "space_group": "Pnma", "property": "relaxed structure and formation energy", "method": {"name": "r²SCAN", "program": "dft", "known_error": "On compounds of Pa to Cm in our tests, with or without rVV10, it missed over 50 measured formation enthalpies by 0.07 to 0.08 eV per atom and 147 volumes by 2.2% on average."}, "notes": ["The values with spin–orbit coupling rest on a further run, with no atom moved and the spins started along c. All the others leave it out. With Pa to Cm we haven't tested the coupling's effect on the formation energy against measurement, and it can differ much between functionals and between programs.", "The hull is built from a list of measured and predicted phases of these elements, in the same method. Most of those were relaxed by a learned potential and then loosely by DFT, which in a few left the potential's cell as it was.", "In our tests the cohesive energies of Th to Cm missed by up to 1 eV per atom.", "A label such as O1 counts that element's sites, in the structure's order.", "The formation energy is relative to bcc Ra, tetragonal Pa and O₂ molecules.", "Rough estimates, from structures that learned potentials relaxed, put some other structures of this formula higher, and DFT didn't calculate them.", "Nearly all the compounds of Ra from which the hull is built are copies of like elements' compounds, so a missing competing phase is likelier than usual.", "Few compounds of Pa have been made, so a missing competing phase is likelier than usual.", "A partly filled 5f shell has several states in r²SCAN, and a calculation can end in one that is up to 0.1 eV per atom above the lowest, with another gap and another ranking of the magnetic orders.", "The moments on protactinium are the spins alone, without the orbital moment, which opposes the spin and is usually as large or larger. The real moments on protactinium, and their order, may be quite different, or they may vanish.", "Radium and protactinium have no stable isotopes, so this crystal is radioactive.", "With spin–orbit coupling a gap in r²SCAN is usually too narrow, so it needn't be nearer the real one than the gap without.", "r²SCAN can choose the wrong magnetic order, or give one to a crystal that really has none."], "values": {"formation_energy_eV_per_atom": -3.444, "energy_above_hull_meV_per_atom": 0, "cohesive_energy_eV_per_atom": 6.72, "band_gap_eV": 0.72, "gap_is_direct": true, "least_direct_gap_eV": 0.72, "density_g_per_cm3": 9.21, "volume_Å3_per_atom": 18.22, "magnetic_order": "antiferromagnetic", "kind_of_order_is_decided_in_this_method": true, "net_moment_μB_per_formula_unit": 0.0, "formation_energy_with_spin_orbit_eV_per_atom": -3.442, "band_gap_with_spin_orbit_eV": 0.59, "dimensions_of_bonding": 3, "is_polar": false, "nearest_neighbours_Å": {"Pa–O": 2.28, "Ra–O": 2.81}, "neighbours": {"Ra": "12 O at 2.81 to 3.58 Å [distorted RaO₁₂ cuboctahedron]", "Pa": "6 O at 2.28 Å [PaO₆ octahedron]", "O1": "2 Pa at 2.28 Å (159° apart) and 3 Ra (1 at 2.81, 1 at 3.12 and 1 at 3.30 Å)", "O2": "2 Pa at 2.28 Å (163° apart) and 4 Ra at 2.89 to 3.52 Å"}, "shortest_distances_of_other_pairs_Å": {"Ra–Pa": 3.85}, "lowest_mixture_of_other_formulas": [{"formula": "Ra2Pa2O7", "space_group": "Imma", "share_of_atoms": 0.733, "formation_energy_eV_per_atom": -3.631, "structure_is_by_analogy": true}, {"formula": "PaO2", "space_group": "Fm-3m", "share_of_atoms": 0.2, "formation_energy_eV_per_atom": -3.833, "structure_is_from": "the Materials Project"}, {"formula": "Ra", "share_of_atoms": 0.067}], "energy_above_that_mixture_meV_per_atom": -15}, "structure": {"cell": {"a": 6.354, "b": 8.966, "c": 6.395}, "sites": [["Ra", "4c", 0.0079, 0.25, 0.4949], ["Pa", "4a", 0, 0, 0], ["O", "4c", 0.4939, 0.25, 0.5654], ["O", "8d", 0.2378, 0.5357, 0.7381]], "relaxed_in": "r²SCAN", "before_relaxation": {"source": "a guess, made by putting other elements into another crystal's structure, with its cell estimated from like compounds, by learned potentials and a fit to DFT's volumes", "space_group": "Pnma", "cell": {"a": 6.363, "b": 8.971, "c": 6.4}, "sites": [["Ra", "4c", 0.0196, 0.25, 0.4892], ["Pa", "4a", 0, 0, 0], ["O", "4c", 0.48, 0.25, 0.5877], ["O", "8d", 0.2275, 0.5494, 0.7278]]}}, "notes_on_the_results": {"notes": ["DFT reaches this structure both by itself and after a learned potential has taken the relaxation's first steps. No distortion of lower symmetry was looked for, except any that an order of spins or orbitals brings, so the crystal may be unstable against one.", "Through its 12 O, Ra shares faces with 6 Ra and 8 Pa, and corners with 12 Ra. Through its 6 O, Pa shares faces with 8 Ra, and corners with 6 Pa (Pa–O–Pa 159 to 163°).", "The relaxed crystal is itself among the listed phases, one built by analogy with a form of BaUO₃.", "The band gap is direct, at Γ. The valence bands are as high at a point near k = (0.28, 0, 0.17), to within 0.01 eV. r²SCAN puts the filled 5f levels of protactinium too high and the empty ones too low, so the real gap may be much wider than r²SCAN's, as it was by 1.5 to 2 eV in our tests of three dioxides. Here k is in the reciprocal axes of the conventional cell.", "Spin–orbit coupling changes the gap by at most a third, and on average narrows the direct gaps by under a third of the least one, so the bands are taken not to be inverted by it."]}, "run_times": {"relaxation_and_ground_state": ["The learned potential PET-MAD, first guess at the structure, which DFT may not use (20 atoms): 13 s on 4 vCPUs (AMD EPYC).", "r²SCAN single point, 3 runs (20 atoms): from 56 s (72 k-points, light settings) to 2.4 min (36 k-points, spin-polarised) on 4 vCPUs (Intel Xeon), summing to 5.5 min.", "r²SCAN single point, 21 runs (spin-polarised): from 25 s (20 atoms, 72 k-points, light settings) to 4.3 min (40 atoms, 32 k-points, light settings) on 16 vCPUs, summing to 32 min.", "r²SCAN relaxation, 6 runs (20 atoms, spin-polarised): from 97 s (72 k-points, 4 steps) to 4.3 min (72 k-points, 7 steps) on 16 vCPUs (Intel Xeon), summing to 15 min.", "r²SCAN single point with band energies, 3 runs (20 atoms, spin-polarised): from 56 s (96 k-points, bands at 25 k-points) to 2.1 min (96 k-points, bands at 93 k-points) on 16 vCPUs (Intel Xeon), summing to 4.3 min.", "r²SCAN+SOC single point with band energies, 2 runs (20 atoms, 36 k-points): 6.4 min (bands at 17 k-points) and 19 min (with a search for the band edges over many further k-points) on 16 vCPUs (Intel Xeon).", "Together these used 21 vCPU-hours."]}}